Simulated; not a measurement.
{"formula": "Th(HSO4)2(SO4)", "space_group": "P-1", "property": "phonon spectrum", "method": {"name": "harmonic phonons by finite displacements in r²SCAN", "program": "The DFT code for the forces and phonopy 4.13 for the interpolation, with our own scripts for the force constants and sums", "known_error": "In our tests of r²SCAN on insulators without moments, the highest optical frequency at Γ, without any longitudinal shift, was typically 1.3% from the measured one (91 crystals) and the entropy at 298 K 1.2% (62), with nine in ten within about 6 and 4%, but one soft polar mode was 30% too low."}, "notes": ["The force constants are from frozen waves at 8 distinct wavevectors, on a superlattice that is at least 11 Å across.", "The LO–TO splitting is from Born charges and ε∞ found by perturbation theory with r²SCAN.", "The optical frequencies at Γ are without the shift of the longitudinal modes.", "The sums over the modes are given whether or not the crystal survives to each temperature, and leave out anharmonicity and thermal expansion.", "An instability between the calculated wavevectors could be missed, as could a weak one to a uniform strain.", "The Debye temperature is that of a Debye spectrum with the same mean frequency, and can lie far from the usual one, which rests on the sound waves.", "Wavevectors q are in the reciprocal axes of the conventional cell.", "The vibrations are calculated without spin–orbit coupling, which can shift them with such heavy atoms.", "The remaining notes are on the crystal's structure and ground state.", "The gap in r²SCAN is typically 20 to 30% too narrow, by our tests.", "With spin–orbit coupling a gap in r²SCAN is usually too narrow, so it needn't be nearer the real one than the gap without."], "caution": "Some of these results are doubtful; see the notes after them.", "values": {"has_imaginary_modes": false, "highest_frequency_cm-1": 3561, "optical_frequencies_at_gamma_cm-1": [51, 67, 69, 76, 80, 81, 101, 104, 112, 115, 117, 123, 130, 130, 137, 140, 142, 146, 149, 154, 158, 159, 163, 169, 170, 177, 178, 183, 186, 189, 193, 215, 220, 221, 224, 225, 231, 244, 259, 375, 390, 397, 407, 413, 417, 421, 431, 438, 448, 454, 460, 467, 474, 549, 553, 563, 566, 578, 581, 585, 588, 588, 592, 595, 597, 604, 606, 616, 617, 636, 637, 899, 909, 951, 954, 964, 967, 1039, 1041, 1045, 1051, 1062, 1064, 1079, 1086, 1099, 1109, 1116, 1124, 1150, 1162, 1176, 1178, 1180, 1181, 1208, 1220, 1239, 1310, 1333, 1335, 2563, 2566, 3549, 3550], "highest_longitudinal_frequency_at_gamma_cm-1": 3561, "frequencies_at_zone_boundary_cm-1": {"q = (0, 1/2, 0)": [24, 45, 50, 63, 65, 68, 74, 76, 86, 92, 103, 108, 110, 115, 117, 129, 131, 132, 139, 142, 148, 152, 153, 157, 160, 162, 170, 175, 182, 187, 193, 193, 198, 207, 210, 211, 221, 223, 237, 242, 253, 257, 380, 384, 397, 408, 410, 416, 426, 430, 441, 446, 454, 462, 468, 475, 550, 551, 566, 566, 577, 585, 587, 587, 591, 593, 595, 596, 604, 610, 614, 618, 637, 637, 905, 906, 955, 955, 964, 966, 1041, 1042, 1046, 1052, 1062, 1067, 1080, 1087, 1099, 1112, 1113, 1152, 1158, 1174, 1174, 1179, 1185, 1187, 1224, 1236, 1246, 1327, 1335, 1336, 2571, 2575, 3549, 3551], "q = (0, 0, 1/2)": [32, 47, 57, 58, 61, 69, 71, 82, 85, 89, 99, 111, 116, 121, 128, 128, 131, 134, 136, 136, 149, 150, 155, 159, 160, 164, 169, 169, 180, 180, 187, 193, 199, 200, 215, 219, 221, 229, 229, 231, 258, 258, 382, 394, 398, 407, 412, 415, 424, 430, 439, 447, 452, 460, 473, 473, 554, 554, 565, 566, 578, 581, 582, 587, 590, 594, 597, 599, 605, 606, 616, 617, 636, 637, 903, 909, 953, 954, 965, 967, 1041, 1043, 1045, 1051, 1061, 1066, 1078, 1095, 1099, 1112, 1115, 1128, 1153, 1158, 1179, 1179, 1183, 1197, 1203, 1238, 1292, 1321, 1334, 1340, 2564, 2568, 3549, 3559], "q = (0, 1/2, 1/2)": [33, 47, 53, 61, 66, 68, 76, 80, 89, 98, 102, 109, 109, 113, 121, 128, 128, 137, 138, 144, 145, 149, 151, 157, 166, 168, 171, 172, 178, 178, 185, 190, 198, 207, 210, 217, 223, 229, 232, 236, 253, 257, 386, 388, 396, 406, 412, 420, 422, 431, 441, 444, 450, 462, 470, 478, 551, 554, 566, 566, 578, 582, 587, 588, 592, 595, 597, 598, 603, 605, 615, 617, 637, 637, 908, 910, 953, 954, 967, 967, 1042, 1042, 1045, 1052, 1062, 1066, 1075, 1094, 1110, 1112, 1115, 1137, 1154, 1156, 1174, 1175, 1182, 1195, 1224, 1229, 1297, 1307, 1329, 1338, 2562, 2590, 3552, 3552], "q = (1/2, 1/2, 0)": [44, 56, 58, 65, 71, 78, 86, 87, 94, 99, 100, 114, 114, 122, 124, 127, 127, 130, 133, 136, 144, 149, 150, 156, 158, 159, 170, 176, 176, 186, 186, 193, 195, 197, 202, 213, 214, 226, 234, 238, 251, 276, 381, 385, 402, 408, 414, 418, 419, 425, 444, 446, 450, 464, 474, 476, 549, 553, 564, 568, 580, 582, 584, 586, 588, 595, 596, 600, 602, 603, 614, 617, 639, 641, 901, 907, 951, 954, 964, 966, 1035, 1040, 1054, 1057, 1059, 1066, 1093, 1096, 1098, 1114, 1122, 1124, 1148, 1160, 1173, 1174, 1187, 1198, 1212, 1221, 1286, 1306, 1341, 1352, 2587, 2589, 3550, 3550], "q = (1/2, 1/2, 1/2)": [48, 56, 58, 60, 75, 86, 91, 91, 94, 99, 102, 110, 116, 117, 121, 122, 126, 130, 135, 140, 141, 145, 152, 157, 159, 162, 169, 170, 176, 183, 186, 191, 196, 196, 207, 208, 219, 224, 230, 240, 250, 273, 384, 389, 402, 409, 412, 417, 420, 425, 440, 449, 451, 463, 471, 481, 550, 557, 565, 566, 580, 580, 585, 585, 588, 592, 597, 598, 603, 604, 614, 617, 640, 641, 902, 909, 950, 954, 962, 967, 1036, 1040, 1055, 1057, 1058, 1068, 1094, 1101, 1102, 1104, 1117, 1133, 1146, 1156, 1171, 1179, 1187, 1188, 1214, 1227, 1296, 1296, 1338, 1354, 2579, 2595, 3550, 3550], "q = (1/2, 0, 1/2)": [50, 58, 66, 68, 72, 76, 78, 82, 96, 105, 108, 110, 115, 119, 123, 125, 127, 132, 135, 135, 141, 151, 152, 153, 164, 164, 169, 172, 176, 182, 186, 190, 195, 199, 203, 212, 216, 221, 232, 235, 261, 264, 380, 391, 402, 409, 412, 414, 418, 427, 441, 448, 457, 460, 469, 483, 553, 553, 565, 566, 579, 583, 584, 589, 590, 590, 598, 599, 602, 603, 614, 618, 639, 641, 903, 905, 952, 953, 963, 966, 1037, 1041, 1052, 1055, 1062, 1069, 1094, 1099, 1102, 1106, 1117, 1132, 1146, 1161, 1171, 1183, 1185, 1190, 1202, 1225, 1299, 1306, 1336, 1350, 2587, 2589, 3548, 3552], "q = (1/2, 0, 0)": [51, 61, 66, 74, 76, 77, 82, 91, 96, 100, 103, 112, 112, 120, 121, 123, 126, 132, 134, 141, 142, 147, 149, 155, 155, 158, 164, 171, 173, 184, 186, 193, 200, 204, 206, 212, 219, 226, 229, 236, 258, 269, 378, 389, 401, 407, 413, 413, 420, 426, 446, 446, 457, 458, 475, 476, 551, 552, 563, 566, 580, 581, 584, 588, 590, 592, 595, 600, 602, 605, 614, 617, 639, 641, 902, 904, 950, 954, 963, 966, 1036, 1041, 1052, 1055, 1063, 1068, 1093, 1099, 1101, 1106, 1123, 1126, 1150, 1153, 1170, 1180, 1195, 1199, 1210, 1222, 1291, 1308, 1336, 1348, 2577, 2604, 3549, 3551]}, "dispersion_cm-1": {"(ζ, 0, 0)": {"ζ = 0": [0, 0, 0, 51, 67, 69, 76, 80, 81, 101, 105, 112, 115, 118, 123, 130, 130, "…", 1339, 2563, 2605, 3549, 3552], "ζ = 1/4*": [39, 41, 55, 65, 68, 74, 77, 80, 95, 96, 100, 104, 112, 120, 124, "…", 1344, 2570, 2605, 3549, 3552], "ζ = 1/2": [51, 61, 66, 74, 77, 77, 82, 91, 96, 100, 103, 112, 112, 120, 121, "…", 1348, 2577, 2604, 3549, 3551]}, "(0, ζ, 0)": {"ζ = 0": [0, 0, 0, 51, 68, 69, 76, 80, 81, 101, 104, 112, 115, 118, 123, 130, 130, 137, "…", 1335, 2563, 2581, 3549, 3551], "ζ = 1/4*": [15, 27, 37, 53, 65, 72, 75, 78, 84, 96, 104, 111, 113, 115, 120, "…", 1335, 2566, 2579, 3549, 3551], "ζ = 1/2": [24, 45, 50, 63, 65, 68, 74, 76, 86, 92, 103, 108, 110, 115, 117, "…", 1336, 2571, 2575, 3549, 3551]}, "(0, 0, ζ)": {"ζ = 0": [0, 0, 0, 51, 67, 69, 76, 80, 81, 101, 105, 112, 115, 118, 123, 130, 130, "…", 1338, 2563, 2568, 3549, 3559], "ζ = 1/4*": [20, 29, 38, 56, 66, 68, 77, 78, 82, 96, 102, 111, 115, 120, 124, "…", 1339, 2564, 2568, 3549, 3559], "ζ = 1/2": [32, 47, 57, 58, 61, 69, 71, 82, 85, 89, 99, 111, 116, 121, 128, "…", 1340, 2564, 2568, 3549, 3559]}}, "density_of_states": {"bin_width_cm-1": 200, "percent_of_modes": [31, 11, 21, 6, 6, 17, 6, 0, 0, 0, 0, 0, 2, 0, 0, 0, 0, 2]}, "mean_frequency_cm-1": 634, "mean_frequency_by_element_cm-1": {"Th": 118, "H": 1569, "S": 694, "O": 506}, "debye_temperature_of_the_mean_frequency_K": 1216, "widest_gap_cm-1": 1208, "branch_groups": [{"branches": 42, "range_cm-1": [0, 281], "kinetic_energy_percent": {"O": 72, "Th": 14, "S": 13}}, {"branches": 8, "range_cm-1": [375, 431], "kinetic_energy_percent": {"O": 87, "H": 12}}, {"branches": 6, "range_cm-1": [438, 486], "kinetic_energy_percent": {"O": 81, "H": 17}}, {"branches": 2, "range_cm-1": [549, 557], "kinetic_energy_percent": {"O": 72, "S": 22}}, {"branches": 2, "range_cm-1": [563, 568], "kinetic_energy_percent": {"O": 74, "S": 22}}, {"branches": 12, "range_cm-1": [577, 619], "kinetic_energy_percent": {"O": 73, "S": 25}}, {"branches": 2, "range_cm-1": [636, 643], "kinetic_energy_percent": {"O": 72, "S": 26}}, {"branches": 2, "range_cm-1": [899, 912], "kinetic_energy_percent": {"O": 69, "S": 27}}, {"branches": 2, "range_cm-1": [950, 955], "kinetic_energy_percent": {"O": 75, "S": 20}}, {"branches": 2, "range_cm-1": [962, 968], "kinetic_energy_percent": {"H": 82, "O": 16}}, {"branches": 24, "range_cm-1": [1035, 1354], "kinetic_energy_percent": {"O": 56, "S": 29, "H": 15}}, {"branches": 2, "range_cm-1": [2562, 2625], "kinetic_energy_percent": {"H": 92}}, {"branches": 2, "range_cm-1": [3548, 3561], "kinetic_energy_percent": {"H": 94}}], "zero_point_energy_meV_per_atom": 117.9, "vibrational_free_energy_meV_per_atom": {"50 K": 118, "100 K": 116, "200 K": 107, "298 K": 93, "600 K": 19, "1000 K": -125}, "vibrational_entropy_J_per_K_mol_atoms": {"50 K": 1.7, "100 K": 5.2, "200 K": 11.6, "298 K": 16.8, "600 K": 29.1, "1000 K": 40.0}, "isochoric_heat_capacity_J_per_K_mol_atoms": {"50 K": 3.3, "100 K": 7.0, "200 K": 11.6, "298 K": 14.7, "600 K": 20.1, "1000 K": 22.6}, "isochoric_specific_heat_at_298_K_J_per_g_K": 0.507, "mean_on_site_force_constant_N_per_m": {"Th": 281, "H": 217, "S": 1265, "O": 394}, "rms_displacement_along_one_axis_at_298_K_Å": null, "rms_displacement_along_one_axis_at_0_K_Å": {"Th": 0.03, "H": 0.143, "S": 0.043, "O": 0.067}, "rms_displacement_by_axis_at_298_K_Å": null}, "structure": {"cell": {"a": 5.785, "b": 9.04, "c": 9.58, "alpha": 65.08, "beta": 87.75, "gamma": 88.82}, "sites": [["Th", "2i", 0.2461, 0.3244, 0.3239], ["H", "2i", 0.1313, 0.7747, 0.0935], ["H", "2i", 0.4503, 0.1785, 0.7717], ["S", "2i", 0.2501, 0.398, 0.6881], ["S", "2i", 0.2546, 0.6951, 0.925], ["S", "2i", 0.2632, 0.8765, 0.4084], ["O", "2i", 0.0168, 0.4292, 0.7357], ["O", "2i", 0.0593, 0.7109, 0.8282], ["O", "2i", 0.0722, 0.7675, 0.4995], ["O", "2i", 0.1974, 0.0448, 0.379], ["O", "2i", 0.2205, 0.8207, 0.9958], ["O", "2i", 0.286, 0.2155, 0.7887], ["O", "2i", 0.2698, 0.5329, 0.049], ["O", "2i", 0.2691, 0.4294, 0.5261], ["O", "2i", 0.3054, 0.8594, 0.2646], ["O", "2i", 0.4242, 0.4888, 0.7267], ["O", "2i", 0.4682, 0.7499, 0.8328], ["O", "2i", 0.4748, 0.8301, 0.5003]], "relaxed_in": "r²SCAN", "starting_structure": "a calculated one from the Materials Project"}, "ground_state": {"method": "r²SCAN", "program": "dft", "energy_above_hull_meV_per_atom": 0, "magnetic_order": "none"}, "notes_on_the_results": {"notes": ["The zone's boundary is listed only where a wave doubles the cell. The softest mode there has 43% of its kinetic energy on Th, 39% on O and 18% on S, and moves the atoms mostly along c. H moves furthest.", "In the interpolation, a few waves near zero frequency give 13% of the atoms' mass-weighted mean square displacement when warm. So the displacements at 298 K are unsettled and may be far off, and those at 0 K and the sums at 50 to 200 K are less sure than the rest.", "The dispersion's lines are in the reciprocal axes of the conventional cell, and run from Γ up to the wave that doubles the primitive cell. A point with * is interpolated, which is least sure for the lowest branches, and can make a real mode imaginary. At ζ = 0 the longitudinal modes have their shift for that direction. Here the interpolation may well make the lowest modes too soft. Only the lowest and the highest modes are listed, and … stands for the rest."]}, "run_times": {"this_property": ["r²SCAN single point, 487 runs: from 9 s (36 atoms, 32 k-points) to 77 s (72 atoms, 16 k-points) on 16 vCPUs, summing to 5.2 h.", "r²SCAN DFPT permittivity and Born charges with their ground state (36 atoms, 24 k-points, further k-points of its own for the field's response): 32 s on 16 vCPUs (Intel Xeon).", "phonopy, phonon spectrum and thermal properties from given force constants (36 atoms): 20 s on 4 vCPUs (AMD EPYC).", "phonopy, phonon density of states from given force constants (36 atoms): 8 s on 4 vCPUs (AMD EPYC).", "phonopy, phonon dispersion from given force constants (36 atoms): 2 s on 4 vCPUs (AMD EPYC).", "Together these used 83 vCPU-hours."]}}